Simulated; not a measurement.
{"formula": "SrGaPO", "space_group": "P6_3mc", "property": "second-order optical susceptibility", "method": {"name": "r²SCAN perturbation theory to third order, for the electrons at low frequency with the ions held", "program": "The DFT code, with our own scripts for the figures over directions", "known_error": "In our tests on 17 crystals with gaps over 1.5 eV in r²SCAN, a main entry was typically 15% from the one measured with infrared light and at worst 3 times it, in NaNO₂, and small entries were far rougher."}, "notes": ["The response has local fields but no excitons, and keeps r²SCAN's own gap, which is about 2.4 eV on its k-mesh, though a mesh can miss the band edges.", "d is half of χ⁽²⁾, in Voigt's notation with x along a and z along c. Symmetry, and Kleinman's at low frequency, gives the entries that aren't listed, and all change sign in the inverted crystal.", "A powder's d is Kurtz and Perry's root mean square over orientations, which ignores phase matching. The largest d is a size, without its sign.", "Miller's ratio is the powder's d over the cube of the mean linear susceptibility.", "The remaining notes are on the crystal's structure and ground state.", "The gap in r²SCAN is typically 20 to 30% too narrow, by our tests."], "structure": {"cell": {"a": 3.932, "c": 11.705}, "sites": [["Sr", "2b", "1/3", "2/3", 0], ["Ga", "2a", 0, 0, 0.2289], ["P", "2b", "1/3", "2/3", 0.2979], ["O", "2a", 0, 0, 0.0703]], "relaxed_in": "r²SCAN", "starting_structure": "a guess, made by putting other elements into another crystal's structure, and relaxing or resizing it with learned potentials"}, "values": {"powder_d_pm_per_V": 3.02, "largest_d_with_pump_and_harmonic_polarised_alike_pm_per_V": 5.87, "light_polarised_for_that_d": "along c", "d_pm_per_V": {"d33": -5.87, "d31": -1.14}, "refractive_indices_for_light_polarised": {"across c": 2.659, "along c": 2.142}, "miller_ratio_pm_per_V": 0.021}, "ground_state": {"method": "r²SCAN", "program": "dft", "energy_above_hull_meV_per_atom": 0, "magnetic_order": "none"}, "run_times": {"this_property": ["r²SCAN DFPT Raman tensors and χ⁽²⁾ with their ground state (8 atoms, 72 k-points, 1,536-point k-mesh for the density and further k-points of its own for the field's response): 3.4 min on 16 vCPUs (AMD EPYC)."]}}